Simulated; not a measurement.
{"formula": "ScOsO4", "space_group": "P2_1/c", "property": "altermagnetism and spin splitting", "method": {"name": "r²SCAN", "program": "dft", "known_error": "Its classing of a given order agreed with a second analysis for all 137 antiferromagnets in our tests, so it is as sure as the calculated order and structure."}, "notes": ["In the calculated order, spins are opposed in all of the Os–Os pairs at 3.64 Å and in none at 4.68 Å. The real crystal's pattern can be another.", "The values leave out spin–orbit coupling.", "The remaining notes are on the crystal's structure and ground state.", "With spin–orbit coupling a gap in r²SCAN is usually too narrow, so it needn't be nearer the real one than the gap without.", "The magnetic orders were compared without spin–orbit coupling, which is strong on Os, and can change which is lowest.", "r²SCAN can choose the wrong magnetic order, or give one to a crystal that really has none."], "caution": "The crystal's structure or ground state is in some doubt; see the notes after the results.", "values": {"is_altermagnet": false, "largest_spin_moment_within_a_sphere_μB": 1.18, "best_other_order_less_best_altermagnet_meV_per_magnetic_atom": -13}, "structure": {"cell": {"a": 5.67, "b": 4.68, "c": 5.578, "beta": 112.22}, "sites": [["Sc", "2a", 0, 0, 0], ["Os", "2d", 0.5, 0, 0.5], ["O", "4e", 0.1689, 0.179, 0.3668], ["O", "4e", 0.3644, 0.7102, 0.6704]], "relaxed_in": "r²SCAN", "starting_structure": "a calculated one from the Alexandria database"}, "ground_state": {"method": "r²SCAN", "program": "dft", "energy_above_hull_meV_per_atom": 0, "magnetic_order": "antiferromagnetic"}, "notes_on_the_results": {"notes": ["It isn't an altermagnet, since a translation takes one spin's atoms to the other's, which makes the two spins' bands the same at every k-point. Of the orders that were searched, the best altermagnet lies 13 meV per Os higher. That compares the best order of each sort on the structure and k-points of the search's rougher runs, and so leaves out what each gains by relaxing.", "The remaining notes are on the crystal's structure and ground state.", "Without a U, the gap in r²SCAN of a compound with moments on an open d shell can be several times too narrow."]}}